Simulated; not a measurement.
{"formula": "CaYRu2In4", "space_group": "Amm2", "property": "orbital make-up of the electronic states", "method": {"name": "r²SCAN, with Löwdin's projections of the states", "program": "our DFT code", "known_error": "In our tests on 61 crystals, our DFT code and VASP agreed within 0.05 eV on a centre and 1 point on a share nine times in ten, but another choice of orbitals often changes a share by 10 to 60% of itself, and typically moves a centre by 0.1 eV, or by 0.3 for an early metal's d and 0.7 for a metal's p."}, "notes": ["Our DFT code projects the states on free atoms' orbitals, made orthogonal by Löwdin's method, and our own script averages over energy, so counts and shares are approximate.", "A shell's centre is the mean energy of the middle 80% of its filled states, over all its element's atoms, and its marks are the means around their 10% and 90% points. Its count includes its share of the bonds, so a formally empty shell has one too.", "Energies are from the Fermi level, and states are counted down to −12 eV, or −17 for Y 4d, In 5s and In 5p. A shell may have gaps between its marks, so its centre is a mean and needn't be a level. Weight in a distant band can pull a mark far out, and the centre too.", "Densities of states are of both spins, and are converged to about 5%, except beside narrow peaks and in dips. Those at the Fermi level are averaged over about 0.1 eV, so beside a steep edge they take in its tail.", "The rest of the states lies in shells that aren't named, such as most elements' outer s, or in no orbital, as between the atoms. Most metals' empty p shells aren't projected on, so their neighbours' counts and shares take in part of that weight.", "The empty d shell of Ca is projected on for the shares, and not for the counts.", "The d shells of Ca and Y are wide enough to take in part of the neighbours' states, so their weight in the filled states and at the Fermi level can be too high.", "These states are calculated without spin–orbit coupling, which would split In 5p."], "caution": "The crystal's structure or ground state is in some doubt; see the notes after the results.", "structure": {"cell": {"a": 8.588, "b": 3.94, "c": 10.377}, "sites": [["Ca", "2a", 0, 0, 0], ["Y", "2b", 0.5, 0, 0.1317], ["Ru", "2a", 0, 0, 0.28], ["Ru", "2b", 0.5, 0, 0.8409], ["In", "4c", 0.2052, 0, 0.7088], ["In", "4c", 0.2932, 0, 0.4157]], "relaxed_in": "r²SCAN", "starting_structure": "a calculated one from the Open Quantum Materials Database"}, "values": {"filled_shells": {"Y 4d": {"electrons_per_atom": 2.0, "centre_eV": -2.3, "lower_mark_eV": -5.8, "upper_mark_eV": -0.4}, "Ru 4d": {"electrons_per_atom": 7.7, "centre_eV": -1.6, "lower_mark_eV": -3.2, "upper_mark_eV": -0.6}, "In 5s": {"electrons_per_atom": 1.1, "centre_eV": -5.76, "lower_mark_eV": -8.0, "upper_mark_eV": -2.0}, "In 5p": {"electrons_per_atom": 2.1, "centre_eV": -2.74, "lower_mark_eV": -6.3, "upper_mark_eV": -0.5}}, "states_at_the_fermi_level_per_eV_per_atom": 0.42, "mean_states_per_eV_per_atom_in_ranges_from_the_fermi_level": {"−1.5 to 0 eV": 0.97, "−0.3 to 0 eV": 0.53, "0 to 0.3 eV": 0.41, "0 to 1.5 eV": 0.47}, "shares_at_the_fermi_level_percent": {"Ru 4d": 40, "In 5p": 33, "Y 4d": 11, "In 5s": 5, "Ca 3d": 4, "the rest": 6}, "states_at_the_fermi_level_per_eV_per_atom_of_its_element": {"Ca 3d": 0.15, "Y 4d": 0.38, "Ru 4d": 0.67, "In 5s": 0.04, "In 5p": 0.28}}, "ground_state": {"method": "r²SCAN", "program": "our DFT code", "energy_above_hull_meV_per_atom": 101, "magnetic_order": "ferromagnetic", "kind_of_order_is_decided_in_this_method": false}, "notes_on_the_results": {"notes": ["Within 1.5 eV of the Fermi level the density of states, per eV and atom and averaged over about 0.1 eV, is highest (1.49) at −1.35 eV. It stays above half of that from −2.33 to −0.38 eV, which reaches beyond those 1.5 eV. Within 1.5 eV of the Fermi level it is lowest (0.35) at the upper end of that range.", "The remaining notes are on the crystal's structure and ground state.", "The magnetic order is undecided, since the lowest states are too close to rank with confidence. DFT often gives a metal weak moments that the real one lacks, so this one's may not be real.", "The ground state leaves out spin–orbit coupling, which is strong on Ru, and can change or remove the moments, and with them the order and any gap."]}, "run_times": {"this_property": ["Our DFT code, r²SCAN single point with density of states, 2 runs (8 atoms, 400 k-points, 2,592-point k-mesh for the density of states, spin-polarised): 1.9 min each on 16 vCPUs (AMD EPYC).", "Of these, the runs added for the analysis of the shells (methods run: r²SCAN) used 30 vCPU-minutes.", "Of these, the runs added for the analysis of the Fermi level (methods run: r²SCAN) used 31 vCPU-minutes.", "A calculation may also rest on runs that weren't added for it."]}}